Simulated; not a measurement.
{"formula": "MnInTeO6", "space_group": "Pc", "property": "altermagnetism and spin splitting", "method": {"name": "r²SCAN+U (U = 1.7 eV on Mn)", "program": "dft", "known_error": "Its classing of a given order agreed with a second analysis for all 137 antiferromagnets in our tests, and r²SCAN overstated the largest splitting by 40% in the one metal that we set against photoemission (Yang et al., arXiv:2405.12575)."}, "notes": ["A mean splitting is over a k-mesh with points where symmetry allows no splitting, which in our tests made it typically 5% too low, and can hide most of a small one.", "The remaining notes are on the crystal's structure and ground state.", "In our tests on oxides, the gap in r²SCAN with a U missed measured ones by 0.5 eV on average, and was about as often too wide as too narrow.", "r²SCAN+U can choose the wrong magnetic order, or give one to a crystal that really has none.", "With a U, an order of the d orbitals can distort a crystal far more than it really does."], "caution": "Some of these results are doubtful; see the notes after them.", "structure": {"cell": {"a": 4.721, "b": 4.724, "c": 10.329, "beta": 115.04}, "sites": [["Mn", "2a", 0, 0.2396, 0], ["In", "2a", 0.3366, 0.2671, 0.3326], ["Te", "2a", 0.6701, 0.2392, 0.666], ["O", "2a", 0.016, 0.4121, 0.8322], ["O", "2a", 0.3342, 0.0458, 0.5136], ["O", "2a", 0.3824, 0.4753, 0.1626], ["O", "2a", 0.6484, 0.0468, 0.8238], ["O", "2a", 0.7286, 0.4389, 0.5169], ["O", "2a", 0.9615, 0.0546, 0.1574]], "relaxed_in": "r²SCAN+U (U = 1.7 eV on Mn)", "starting_structure": "a calculated one from the Alexandria database"}, "values": {"is_altermagnet": true, "largest_spin_moment_within_a_sphere_μB": 3.37, "wave_type": "d", "mean_splitting_in_the_top_1_eV_of_filled_states_eV": 0.158, "mean_splitting_in_the_bottom_1_eV_of_empty_states_eV": 0.16, "largest_splitting_in_those_filled_states_eV": 0.576, "is_clearly_below_other_sorts_of_order": false, "best_other_order_less_best_altermagnet_meV_per_magnetic_atom": -1.7}, "ground_state": {"method": "r²SCAN+U", "program": "dft", "energy_above_hull_meV_per_atom": 36, "magnetic_order": "antiferromagnetic", "kind_of_order_is_decided_in_this_method": false}, "notes_on_the_results": {"notes": ["These values belong to the calculated collinear order, which may well not be the real one, and another order would have others. With no atom moved, an order that alternates from cell to cell lies 1.7 meV per Mn lower than the order that the search found.", "In the calculated order, spins are parallel out to 4.72 Å, and opposed in all of the Mn–Mn pairs at 5.64 Å and in all at 5.72 Å. The real crystal's pattern can be another.", "It is an altermagnet, of d-wave type. No translation or inversion takes one spin's atoms to the other's, but a glide reflection does. So the two spins' bands are split, with a sign that changes across two surfaces through Γ. Of the orders that were searched, the best that isn't an altermagnet lies within 1 meV per Mn of it, which is too close to rank. That compares the best order of each sort on the structure and k-points of the search's rougher runs, and so leaves out what each gains by relaxing. An order that alternates from cell to cell is no altermagnet. For each of the 7 distinct ways to double the cell, the one that is most like this order was also run, with no atom moved from this order's own relaxed structure. The lowest of those, which alternates across the (1 1 −1) planes, lies 1.7 meV per Mn lower. The energy that is given for the best other order counts the lowest of the doubled cells too.", "The splittings leave out spin–orbit coupling, and are between each band and the same band of the other spin at its k-point. The largest splitting found in the top 1 eV of the filled states is 0.58 eV, between −0.64 and −0.06 eV from the valence top, at a point near k = (0.25, 0.25, 0). Bands are paired in order of energy, which understates a splitting where they cross. Here k is in the reciprocal axes of the conventional cell.", "Its class and wave type belong to the distorted crystal, and can be others in space group P4_2nm, with which the relaxation began.", "The remaining notes are on the crystal's structure and ground state.", "The crystal's relaxation began in space group P4_2nm with 18 atoms in the primitive cell, and didn't keep that symmetry.", "The magnetic order is undecided, since the lowest states are too close to rank with confidence.", "The gap depends on the order: in r²SCAN+U and on the same k-points, another state, with a net moment of 4.0 μB per formula unit, has a gap that is 0.05 eV narrower."]}, "run_times": {"this_property": ["r²SCAN+U single point, 8 runs (spin-polarised): from 21 s (18 atoms, 96 k-points) to 40 s (36 atoms, 48 k-points) on 16 vCPUs (AMD EPYC), summing to 4.2 min."]}}